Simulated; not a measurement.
{"formula": "WMo2Te4Se2", "space_group": "P3m1", "property": "band gap under pressure", "method": {"name": "r²SCAN+rVV10, from cells of slightly less and more volume with the shape and atoms relaxed, at 0 K", "program": "dft", "known_error": "In our tests of r²SCAN on nine mostly stiff crystals without moments, the gap's dE/d ln V was on average 1.0 eV from the measured one and its dE/dP 7 meV per GPa, though a soft crystal's error per GPa can be many times that."}, "notes": ["Its molecules, chains or layers are only weakly bound to one another, so the modulus, and any slope per GPa, is rough.", "The slopes leave out spin–orbit coupling, which can change them.", "The remaining notes are on the crystal's structure and ground state.", "Without spin–orbit coupling, a narrow gap in r²SCAN+rVV10 of a compound of Sb, Te, Hg or Tl can be too wide as well as too narrow."], "caution": "Some of these results are doubtful; see the notes after them.", "values": {"gap_slope_with_pressure_meV_per_GPa": 37.9, "gap_slope_with_log_volume_eV": -1.2, "least_direct_gap_slope_with_log_volume_eV": -1.2, "hydrostatic_bulk_modulus_GPa": 31.6}, "structure": {"cell": {"a": 3.451, "c": 21.477}, "sites": [["W", "1a", 0, 0, 0], ["Mo", "1a", 0, 0, 0.348], ["Mo", "1b", "1/3", "2/3", 0.6826], ["Te", "1a", 0, 0, 0.5974], ["Te", "1a", 0, 0, 0.7677], ["Te", "1b", "1/3", "2/3", 0.2629], ["Te", "1b", "1/3", "2/3", 0.4332], ["Se", "1b", "1/3", "2/3", 0.0752], ["Se", "1b", "1/3", "2/3", 0.9248]], "relaxed_in": "r²SCAN+rVV10", "starting_structure": "a calculated one from the Alexandria database"}, "ground_state": {"method": "r²SCAN+rVV10", "program": "dft", "energy_above_hull_meV_per_atom": 42, "band_gap_eV": 0.6, "band_gap_with_spin_orbit_eV": 0.51, "magnetic_order": "none"}, "notes_on_the_results": {"notes": ["With 2% less and more volume (steps of 0.02 in ln V), and the shape and atoms relaxed, the pressure changes by +0.72 and −0.54 GPa, which is a bulk modulus of 31.6 GPa. Each 1% of volume changes a by 0.14% and c by 0.72%.", "The r²SCAN+rVV10 gap changes by +23 meV when squeezed and by −25 meV when stretched, so dE/d ln V is −1.20 eV and dE/dP is 37.9 meV per GPa.", "The gap stays direct, so the least direct gap has nearly the same slope.", "Its elastic constants didn't settle whether the structure is mechanically stable, and these results are for it with its symmetry kept."]}, "run_times": {"this_property": ["r²SCAN+rVV10 relaxation in a fixed cell, 7 runs (9 atoms, 225 k-points): from 7 s (1 step) to 18 s (4 steps) on 16 vCPUs (AMD EPYC), summing to 1.7 min.", "r²SCAN+rVV10 single point with band energies, 3 runs (9 atoms, 144 k-points, bands at 28 k-points): 20 to 26 s each on 4 vCPUs (AMD EPYC), summing to 69 s.", "Together these used 32 vCPU-minutes."]}}